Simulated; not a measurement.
{"formula": "La2Ir7", "space_group": "R-3m", "property": "barrier to an atom's migration", "of": {"atom": "Ir", "mechanism": "interstitial", "path": "the easiest"}, "method": {"name": "a search for hops in the learned potential PET-MAD, which gave no path to be calculated in r²SCAN", "program": "UPET 0.3.1 and ASE 3.30", "known_error": "For self-interstitials in our tests, plain r²SCAN was within 0.06 eV of the measured barrier in four pure metals, and 0.8 eV above it in platinum."}, "notes": ["Within one search, any second potential only recalculates the energies, with no atom moved, and its figures aren't given here.", "The values leave out spin–orbit coupling."], "structure": {"cell": {"a": 5.37, "c": 39.526}, "sites": [["La", "6c", 0, 0, 0.3526], ["La", "6c", 0, 0, 0.4497], ["Ir", "3a", 0, 0, 0], ["Ir", "6c", 0, 0, 0.112], ["Ir", "6c", 0, 0, 0.2221], ["Ir", "9d", 0.5, 0, 0.5], ["Ir", "18h", 0.1654, 0.8346, 0.9418]], "relaxed_in": "r²SCAN", "starting_structure": "a calculated one from the Materials Project"}, "values": {"barrier_eV": null}, "ground_state": {"method": "r²SCAN", "program": "dft", "energy_above_hull_meV_per_atom": 20, "magnetic_order": "none"}, "notes_on_the_results": {"notes": ["No barrier is given, since the perfect crystal is unstable in the learned potential PET-MAD: relaxed from small random shifts, its atoms end up to 0.3 Å from their sites, and its energy falls by 20 meV per atom, which is too far for the search to follow hops between those sites. That rests on structures that the potential relaxed and DFT didn't."]}, "run_times": {"this_property": ["The learned potential PET-MAD, relaxations and nudged elastic bands for an interstitial's hops, unfinished (73 atoms): 24 s on 16 vCPUs (AMD EPYC)."]}}